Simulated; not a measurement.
{"molecule": "MoCp2(NH2)2", "what": "How diamidobis(cyclopentadienyl)molybdenum ionises, takes up an electron and breaks into ions, in the gas", "formula": "C10H14MoN2", "ligands": {"Cp": "cyclopentadienyl", "NH2": "amido"}, "about": "Each species is calculated as one molecule in vacuum, in its lowest form found. Molecules are chosen to fill series, and some have never been made.", "series": ["The ions of MoCp2X2, in the gas", "The ions of MoCpₙ(NH2)2, in the gas", "The ions of MoCp2(NH2)ₙ, in the gas", "Ions by the loss of Cp from MoCp2X2, in the gas", "Ions by the loss of Cp from MoCp2(NH2)ₙ, in the gas", "Ions by the loss of X from MoCp2X2, in the gas", "Ions by the loss of NH2 from MoCpₙ(NH2)2, in the gas"], "method": {"program": "PySCF 2.15.1, with density fitting. Our own code converges most of its orbitals, by direct minimisation, moves the atoms, and does some of its sums in a faster order.", "structures": "Relaxed in ωB97X-D3(BJ) and def2-TZVP (def2-SVP on C and H past 12 atoms), with core potentials beyond Kr, and with diffuse s and p functions for an anion. Differences of its forces gave the harmonic vibrations. Hirshfeld's charges and spins rest on spherical, spin-restricted Hartree–Fock atoms in their ground configurations, with fractional fillings.", "search": "A neutral's shapes, conformers and spins were searched with the learned potential OrbMol-v2, and then with DFT. Each ion was relaxed in its likely spins, first in def2-SVP, from the neutral's structure, from forms that the potential proposed and, with up to 8 atoms, from stretched and bent ones. It's the lowest form that any start reached, even if its bonds changed. Other isomers weren't searched for, and may lie lower. For MoCp2(NH2)2⁺, a low form with other bonds that the search had passed over was then tried in ωB97M-V. Whatever its spin, such a further form is given only if, with the shared terms, it's over 0.05 eV below the first in ωB97M-V, and below it in another functional too.", "energies": "Differences of single points on those structures, with all electrons and scalar relativity (X2C), in x2c-TZVPPall with diffuse s, p and d functions (on H, x2c-TZVPall with a diffuse s). Each electronic state is the lowest found in ωB97X-D3(BJ), and the other methods start from it. Open shells are unrestricted, and so is a singlet where that was found to lower it. The main method is ωB97M-V, whose VV10 term is added after convergence, and B2GP-PLYP is a double hybrid. Each species has the spin that is lowest in ωB97M-V, unless all three other functionals put another lower. PBE0, and r²SCAN more so, tend to spread a hole or an extra electron too widely, which makes such ions too stable. An anion counts only if it holds its electron, in ωB97M-V and at its own structure, since the energy of one that doesn't depends on the basis.", "shared_terms": "Every method's value includes the same spin–orbit shift, from two-component X2C with Boettger's screening, in a split-valence basis, with 30% exact and 70% non-collinear Slater exchange, whose spin part is scaled where a transition metal's spin would otherwise change. In tests that scaling itself lowered a state by up to 0.14 eV (2% of an ionisation energy), and which states had it isn't recorded. The shift can also miss much of a degenerate level's lowering, which matters most in small radicals of heavy metals. Adiabatic values and thresholds are for 0 K, with the same unscaled zero-point energies. Vertical ones have none. An affinity is positive where the anion lies below the neutral.", "neutrals_whose_search_was_refined_in_PBE0-D3(BJ)_in_dft": ["Cp", "NH2"]}, "checks_against_measurements": ["On 24 measured vertical ionisation energies of transition metals' compounds (d⁰ and d¹⁰ halides and oxides, metallocenes and two carbonyls), ωB97M-V is off by a mean of 0.22 eV (2.3%), which passes the limit of 5% that was set beforehand, as do its trends. It had no case like this one, so this counts as unchecked.", "On 23 measured adiabatic ionisation energies of transition metals' compounds (small oxides, carbonyls, Cp compounds and three monofluorides), ωB97M-V is off by a mean of 0.22 eV (2.9%), which passes the limit of 5% that was set beforehand, as do its trends. It had no case like this one, so this counts as unchecked.", "On 36 measured adiabatic electron affinities of transition metals' compounds (mostly oxides and carbonyls, with only two halides), ωB97M-V is off by a mean of 0.20 eV (9.8%), which passes the limit of 12% that was set beforehand, as do its trends. It had no case like this one, so this counts as unchecked.", "On 14 measured vertical detachment energies (two thirds of them of metal halides' closed-shell anions), ωB97M-V is off by a mean of 0.13 eV (2.7%), but that is too few to judge. It gave no value for 1 more. Its mean signed error is -2.0%, and its largest is 0.22 eV. Its differences between related molecules are 17% off, and 5 of the 5 that are clearly not zero have the right sign. The other methods' mean errors are PBE0-D3(BJ) 11.1% on 14, r²SCAN-D4 15.0% on 14, B2GP-PLYP-D3(BJ) 5.4% on 14, CCSD(T) 1.2% on 14.", "On 16 measured thresholds of dissociative ionisation (of halomethanes, three hydrides and three carbonyls), ωB97M-V is off by a mean of 0.25 eV (2.1%), which passes the limit of 3% that was set beforehand, as do its trends. It had no case like this one, so this counts as unchecked.", "Vertical affinities and the other thresholds have no check of their own."], "check_of_the_search": "120 of these molecules, of up to 25 atoms, were drawn at random and calculated again from other starts, with twice the search. Of 63 main-group ones, 59 kept their ionisation energies and adiabatic affinity within 0.05 eV (about 0.5% of an ionisation energy), and in 1 a value changed by over 0.2 eV or only one search found the ion. Of 57 with a transition metal, 54 kept their ionisation energies and adiabatic affinity within 0.05 eV (about 0.5% of an ionisation energy), and in none a value changed by over 0.2 eV or only one search found the ion.", "check_in_a_second_code": "Psi4 1.11 repeated ωB97M-V's single points for 56 small molecules drawn at random, from its own first guess and with no search for the electronic state. Of 99 adiabatic ionisation energies and affinities, 88 agree within 0.02 eV (about 0.2% of an ionisation energy, or 1% of an affinity), and 9 differ by over 0.1 eV. In 8 of those Psi4's total energies are the higher, as they would be if it stopped in a higher state. The median difference is 0.3 meV. ", "doubts": ["Some of these results are doubtful; see the notes after them."], "ionisation": {"vertical_ionisation_energy": {"eV": {"ωB97M-V": 6.34, "PBE0-D3(BJ)": 6.19, "r²SCAN-D4": 6.13, "B2GP-PLYP-D3(BJ)": 6.24}, "agreement": "They agree on its sign, and span 0.21 eV (3% of ωB97M-V's).", "of_which_eV": {"spin–orbit": 0.0}}, "adiabatic_ionisation_energy": {"eV": {"ωB97M-V": 5.88, "PBE0-D3(BJ)": 5.71, "r²SCAN-D4": 5.62, "B2GP-PLYP-D3(BJ)": 5.75}, "agreement": "They agree on its sign, and span 0.26 eV (4% of ωB97M-V's).", "of_which_eV": {"zero-point": -0.01, "spin–orbit": 0.0}}, "the_ion's_relaxation_from_the_neutral's_structure_in_ωB97M-V_eV": -0.46, "the_orbital_that_is_emptied_in_ωB97M-V": {"percent_on": {"Mo 4d": 77, "C 2p": 15, "H 1s": 4}, "rms_radius_Å": 1.6, "without_that_electron_it_is_a": "doublet"}}, "attachment": {"adiabatic_electron_affinity": {"eV": {"PBE0-D3(BJ)": 0.4, "r²SCAN-D4": 0.48, "B2GP-PLYP-D3(BJ)": 0.23}, "of_which_eV": {"zero-point": 0.18, "spin–orbit": 0.0}}, "anion's_vertical_detachment_energy": {"eV": {"ωB97M-V": 1.18, "PBE0-D3(BJ)": 1.04, "r²SCAN-D4": 0.99, "B2GP-PLYP-D3(BJ)": 1.07}, "agreement": "They agree on its sign, and span 0.19 eV (16% of ωB97M-V's).", "of_which_eV": {"spin–orbit": 0.0}}, "the_extra_electron's_orbital_in_the_relaxed_anion_in_ωB97M-V": {"percent_on": {"Mo 4d": 66, "C 2p": 16, "N 2p": 10}, "rms_radius_Å": 1.9, "note": "One of the two states is a broken-symmetry singlet, which can make this orbital too local.", "without_that_electron_it_is_a": "singlet"}, "notes": ["At the neutral's structure, MoCp2(NH2)2⁻ isn't bound in these calculations, so no vertical affinity is given.", "With its dipole of 2.6 D in ωB97M-V, the neutral may hold an electron very weakly at its own structure, farther out than these bases reach."]}, "breaking": {"a_threshold_is": "The least energy that an electron has to bring, for two parts at rest in their lowest forms. An ion can appear later than that, since no barrier or rate of breaking is calculated, and attachment happens only at the molecule's resonances, which aren't calculated either. A negative threshold means that the step gives out energy. To break a bond into neutrals or an ion pair, an electron usually has to excite the molecule first, which can take several eV more than the energy given. Only the breaks that are listed were calculated, and another, such as one within a ligand or the loss of H2 or HX, may need less.", "breaks": [{"parts": [{"species": "MoCp(NH2)2", "name": "diamido(cyclopentadienyl)molybdenum", "spins": {"MoCp(NH2)2": "quartet", "MoCp(NH2)2⁺": "triplet", "MoCp(NH2)2⁻": "triplet"}, "in_ωB97M-V_eV": {"adiabatic ionisation energy": 5.99, "adiabatic electron affinity": 0.47}}, {"species": "Cp", "name": "cyclopentadienyl radical", "spins": {"Cp": "doublet", "Cp⁺": "triplet", "Cp⁻": "singlet"}, "in_ωB97M-V_eV": {"adiabatic ionisation energy": 8.32, "adiabatic electron affinity": 1.78}}], "thresholds": [{"bond dissociation energy at 0 K": "MoCp2(NH2)2 → MoCp(NH2)2 + Cp", "eV": {"ωB97M-V": 2.32, "PBE0-D3(BJ)": 2.25, "r²SCAN-D4": 2.21, "B2GP-PLYP-D3(BJ)": 2.8}, "agreement": "They agree on its sign, and span 0.59 eV (25% of ωB97M-V's).", "of_which_eV": {"zero-point": -0.28, "spin–orbit": 0.0}}, {"dissociative ionisation": "e⁻ + MoCp2(NH2)2 → MoCp(NH2)2⁺ + Cp + 2 e⁻", "eV": {"ωB97M-V": 8.31, "PBE0-D3(BJ)": 8.13, "r²SCAN-D4": 8.02, "B2GP-PLYP-D3(BJ)": 8.58}, "agreement": "They agree on its sign, and span 0.56 eV (7% of ωB97M-V's).", "of_which_eV": {"zero-point": -0.2, "spin–orbit": 0.0}, "dissociation_energy_of_MoCp2(NH2)2⁺_into_these_in_ωB97M-V_eV": 2.43}, {"dissociative ionisation": "e⁻ + MoCp2(NH2)2 → MoCp(NH2)2 + Cp⁺ + 2 e⁻", "eV": {"ωB97M-V": 10.63, "PBE0-D3(BJ)": 10.49, "r²SCAN-D4": 10.41, "B2GP-PLYP-D3(BJ)": 10.98}, "agreement": "They agree on its sign, and span 0.57 eV (5% of ωB97M-V's).", "of_which_eV": {"zero-point": -0.2, "spin–orbit": 0.0}, "dissociation_energy_of_MoCp2(NH2)2⁺_into_these_in_ωB97M-V_eV": 4.76}, {"dissociative attachment": "e⁻ + MoCp2(NH2)2 → MoCp(NH2)2⁻ + Cp", "eV": {"ωB97M-V": 1.84, "PBE0-D3(BJ)": 1.94, "r²SCAN-D4": 1.89, "B2GP-PLYP-D3(BJ)": 2.31}, "agreement": "They agree on its sign, and span 0.47 eV (26% of ωB97M-V's).", "of_which_eV": {"zero-point": -0.38, "spin–orbit": 0.0}, "dissociation_energy_of_MoCp2(NH2)2⁻_into_these_in_ωB97M-V_eV": 2.36}, {"dissociative attachment": "e⁻ + MoCp2(NH2)2 → MoCp(NH2)2 + Cp⁻", "eV": {"B2GP-PLYP-D3(BJ)": 0.96}, "of_which_eV": {"zero-point": -0.27, "spin–orbit": 0.0}, "dissociation_energy_of_MoCp2(NH2)2⁻_into_these_in_ωB97M-V_eV": 1.06}, {"ion pair": "e⁻ + MoCp2(NH2)2 → MoCp(NH2)2⁺ + Cp⁻ + e⁻", "eV": {"ωB97M-V": 6.53, "PBE0-D3(BJ)": 6.4, "r²SCAN-D4": 6.33, "B2GP-PLYP-D3(BJ)": 6.75}, "agreement": "They agree on its sign, and span 0.42 eV (6% of ωB97M-V's).", "of_which_eV": {"zero-point": -0.2, "spin–orbit": 0.0}}]}, {"parts": [{"species": "MoCp2(NH2)", "name": "amidobis(cyclopentadienyl)molybdenum", "spins": {"MoCp2(NH2)": "doublet", "MoCp2(NH2)⁺": "singlet", "MoCp2(NH2)⁻": "singlet"}, "in_ωB97M-V_eV": {"adiabatic ionisation energy": 5.18, "adiabatic electron affinity": 0.54}}, {"species": "NH2", "name": "amino radical", "spins": {"NH2": "doublet", "NH2⁺": "triplet", "NH2⁻": "singlet"}, "in_ωB97M-V_eV": {"adiabatic ionisation energy": 11.11, "adiabatic electron affinity": 0.67}}], "thresholds": [{"bond dissociation energy at 0 K": "MoCp2(NH2)2 → MoCp2(NH2) + NH2", "eV": {"ωB97M-V": 1.98, "PBE0-D3(BJ)": 1.99, "r²SCAN-D4": 2.01, "B2GP-PLYP-D3(BJ)": 2.16}, "agreement": "They agree on its sign, and span 0.18 eV (9% of ωB97M-V's).", "of_which_eV": {"zero-point": -0.28, "spin–orbit": 0.0}}, {"dissociative ionisation": "e⁻ + MoCp2(NH2)2 → MoCp2(NH2)⁺ + NH2 + 2 e⁻", "eV": {"ωB97M-V": 7.17, "PBE0-D3(BJ)": 7.16, "r²SCAN-D4": 7.19, "B2GP-PLYP-D3(BJ)": 7.15}, "agreement": "They agree on its sign, and span 0.04 eV (1% of ωB97M-V's).", "of_which_eV": {"zero-point": -0.15, "spin–orbit": 0.0}, "dissociation_energy_of_MoCp2(NH2)2⁺_into_these_in_ωB97M-V_eV": 1.29}, {"dissociative ionisation": "e⁻ + MoCp2(NH2)2 → MoCp2(NH2) + NH2⁺ + 2 e⁻", "eV": {"ωB97M-V": 13.09, "PBE0-D3(BJ)": 13.08, "r²SCAN-D4": 13.09, "B2GP-PLYP-D3(BJ)": 13.24}, "agreement": "They agree on its sign, and span 0.16 eV (1% of ωB97M-V's).", "of_which_eV": {"zero-point": -0.34, "spin–orbit": 0.0}, "dissociation_energy_of_MoCp2(NH2)2⁺_into_these_in_ωB97M-V_eV": 7.21}, {"dissociative attachment": "e⁻ + MoCp2(NH2)2 → MoCp2(NH2)⁻ + NH2", "eV": {"ωB97M-V": 1.45, "PBE0-D3(BJ)": 1.45, "r²SCAN-D4": 1.46, "B2GP-PLYP-D3(BJ)": 1.44}, "agreement": "They agree on its sign, and span 0.02 eV (1% of ωB97M-V's).", "of_which_eV": {"zero-point": -0.35, "spin–orbit": 0.0}, "dissociation_energy_of_MoCp2(NH2)2⁻_into_these_in_ωB97M-V_eV": 1.97}, {"dissociative attachment": "e⁻ + MoCp2(NH2)2 → MoCp2(NH2) + NH2⁻", "eV": {"ωB97M-V": 1.31, "PBE0-D3(BJ)": 1.45, "r²SCAN-D4": 1.48, "B2GP-PLYP-D3(BJ)": 1.51}, "agreement": "They agree on its sign, and span 0.20 eV (15% of ωB97M-V's).", "of_which_eV": {"zero-point": -0.29, "spin–orbit": 0.0}, "dissociation_energy_of_MoCp2(NH2)2⁻_into_these_in_ωB97M-V_eV": 1.83}, {"ion pair": "e⁻ + MoCp2(NH2)2 → MoCp2(NH2)⁺ + NH2⁻ + e⁻", "eV": {"ωB97M-V": 6.5, "PBE0-D3(BJ)": 6.62, "r²SCAN-D4": 6.66, "B2GP-PLYP-D3(BJ)": 6.5}, "agreement": "They agree on its sign, and span 0.16 eV (2% of ωB97M-V's).", "of_which_eV": {"zero-point": -0.16, "spin–orbit": 0.0}}]}], "notes": ["In ωB97M-V the lowest dissociative ionisation here is e⁻ + MoCp2(NH2)2 → MoCp2(NH2)⁺ + NH2 + 2 e⁻, at 7.17 eV. It's the lowest in the other methods too.", "In ωB97M-V the lowest dissociative attachment here is e⁻ + MoCp2(NH2)2 → MoCp(NH2)2 + Cp⁻, at 0.53 eV. It's the lowest in the other methods too."]}, "structures": [{"species": "MoCp2(NH2)2", "spin": "singlet", "spins_relaxed": ["singlet", "triplet"], "starts_relaxed": {"by the learned potential": 66, "by DFT": 4}, "in_ωB97X-D3(BJ)": {"parts": [{"part": "Mo", "count": 1, "Hirshfeld_charge_e": 0.57}, {"part": "Cp", "count": 2, "distances_Å": {"Mo–C": [2.273, 2.288, 2.321, 2.361, 2.399]}, "Hirshfeld_charge_e": -0.04}, {"part": "NH2", "count": 2, "distances_Å": {"Mo–N": 2.069}, "Hirshfeld_charge_e": -0.25}], "angles_degrees": {"Cp–Mo–Cp": [138], "Cp–Mo–N": [105, 108], "N–Mo–N": [76]}, "zero_point_energy_eV": 6.121, "atoms_Å": "Mo 0.000 0.000 0.000; C 2.157 0.283 0.918; C 1.163 0.827 1.788; C 0.369 -0.275 2.226; C 0.835 -1.471 1.589; C 1.965 -1.107 0.816; H 2.908 0.851 0.377; H 1.088 1.861 2.121; H -0.417 -0.220 2.972; H 0.443 -2.477 1.723; H 2.508 -1.762 0.141; C -1.880 1.128 -0.974; C -1.946 -0.235 -1.314; C -2.048 -1.010 -0.118; C -2.059 -0.077 0.961; C -1.909 1.248 0.437; H -1.692 1.936 -1.674; H -1.873 -0.631 -2.324; H -2.187 -2.087 -0.054; H -2.221 -0.331 2.004; H -1.886 2.176 1.005; N 0.816 1.421 -1.263; H 1.605 1.071 -1.793; H 1.103 2.284 -0.816; N 0.701 -1.109 -1.600; H 0.248 -2.005 -1.736; H 0.659 -0.605 -2.478"}}, {"species": "MoCp2(NH2)2⁺", "spin": "doublet", "⟨S²⟩_in_ωB97M-V": 0.76, "starts_relaxed": {"by the learned potential": 36, "by DFT": 4}, "in_ωB97X-D3(BJ)": {"parts": [{"part": "Mo", "count": 1, "Hirshfeld_charge_e": 0.7, "Hirshfeld_spin": 0.64}, {"part": "Cp", "count": 2, "distances_Å": {"Mo–C": [2.325, 2.347, 2.348, 2.361, 2.388]}, "Hirshfeld_charge_e": 0.26, "Hirshfeld_spin": 0.03}, {"part": "NH2", "count": 2, "distances_Å": {"Mo–N": 1.99}, "Hirshfeld_charge_e": -0.1, "Hirshfeld_spin": 0.17}], "angles_degrees": {"Cp–Mo–Cp": [132], "Cp–Mo–N": [105, 111], "N–Mo–N": [82]}, "zero_point_energy_eV": 6.115, "atoms_Å": "Mo 0.000 0.000 0.000; C 1.942 0.314 1.305; C 0.866 -0.092 2.155; C 0.522 -1.416 1.799; C 1.331 -1.805 0.689; C 2.231 -0.741 0.419; H 2.423 1.290 1.306; H 0.425 0.494 2.961; H -0.240 -2.026 2.280; H 1.301 -2.762 0.169; H 2.970 -0.724 -0.379; C -1.832 0.112 -1.476; C -1.352 -1.234 -1.436; C -1.591 -1.732 -0.134; C -2.159 -0.681 0.647; C -2.336 0.442 -0.202; H -1.767 0.784 -2.329; H -0.919 -1.789 -2.267; H -1.365 -2.738 0.213; H -2.444 -0.736 1.697; H -2.734 1.408 0.100; N 0.023 1.963 0.326; H -0.304 2.586 -0.399; H -0.042 2.393 1.236; N 0.852 0.557 -1.714; H 1.595 1.240 -1.682; H 0.949 -0.052 -2.514"}}, {"species": "MoCp2(NH2)2⁻", "spin": "doublet", "⟨S²⟩_in_ωB97M-V": 0.76, "spins_relaxed": ["doublet", "quartet"], "electronic_energies_of_other_low_spins_over_this_one_eV": {"quartet": {"ωB97M-V": 0.12, "PBE0-D3(BJ)": 0.06, "r²SCAN-D4": 0.08, "B2GP-PLYP-D3(BJ)": 0.26}}, "starts_relaxed": {"by the learned potential": 72, "by DFT": 5}, "in_ωB97X-D3(BJ)": {"parts": [{"part": "Mo", "count": 1, "Hirshfeld_charge_e": 0.54, "Hirshfeld_spin": 0.72}, {"part": "Cp", "count": 1, "distances_Å": {"Mo–C": [2.252, 2.32, 2.328, 2.47, 2.482]}, "Hirshfeld_charge_e": -0.4, "Hirshfeld_spin": 0.06}, {"part": "Cp", "count": 1, "distances_Å": {"Mo–C": [2.259, 2.438, 2.45, 2.882, 2.891]}, "Hirshfeld_charge_e": -0.49, "Hirshfeld_spin": 0.13}, {"part": "NH2", "count": 2, "distances_Å": {"Mo–N": 2.082}, "Hirshfeld_charge_e": -0.32, "Hirshfeld_spin": 0.05}], "angles_degrees": {"Cp–Mo–Cp": [119], "Cp–Mo–N": [111, 113, 114, 116], "N–Mo–N": [77]}, "zero_point_energy_eV": 5.941, "atoms_Å": "Mo 0.000 0.000 0.000; C 2.033 -0.085 0.963; C 1.357 1.008 1.601; C 0.331 0.455 2.418; C 0.336 -0.945 2.257; C 1.374 -1.296 1.347; H 2.859 -0.009 0.258; H 1.616 2.064 1.522; H -0.398 1.024 2.995; H -0.384 -1.636 2.695; H 1.638 -2.300 1.020; C -2.138 1.166 -0.123; C -1.996 0.093 -1.054; C -2.152 -1.125 -0.324; C -2.596 -0.785 0.999; C -2.585 0.605 1.122; H -2.078 2.226 -0.370; H -1.764 0.195 -2.112; H -2.119 -2.130 -0.748; H -2.794 -1.497 1.804; H -2.775 1.168 2.038; N 0.660 1.438 -1.353; H 1.442 1.145 -1.932; H 0.895 2.348 -0.973; N 0.729 -1.154 -1.575; H 0.288 -2.060 -1.696; H 0.697 -0.688 -2.478"}}], "notes_on_the_results": {"doubts": ["The quartet of MoCp2(NH2)2⁻ lies too close to its doublet to be sure of its spin.", "The doublet of MoCp(NH2)2 lies too close to its quartet to be sure of its spin.", "The singlet of MoCp(NH2)2⁺ lies too close to its triplet to be sure of its spin.", "The singlet of MoCp(NH2)2⁻ lies too close to its triplet to be sure of its spin.", "In ωB97M-V, MoCp2(NH2)2 at the anion's structure is a mixture of spins (⟨S²⟩ is 0.34, against 0.00 for a pure singlet), and no energy is corrected for that."]}, "run_times": ["search over shapes, conformers and spins, with the learned potential OrbMol-v2, 3 runs (17 to 27 atoms): 61 to 510 s each on 4 vCPUs (AMD EPYC, Intel Xeon).", "ωB97X-D3(BJ) relaxations of a neutral species, with its vibrations, and its single points in four functionals and with spin–orbit coupling, and its ions at that structure, its Hartree–Fock orbitals and its dipole in small fields, in PySCF, 2 runs (24 to 27 atoms): 2,501 to 3,233 s each on 16 vCPUs (AMD EPYC).", "search over the ions' shapes, conformers and spins, with the learned potential OrbMol-v2, 5 runs (3 to 27 atoms): 16 to 764 s each on 4 vCPUs (AMD EPYC).", "ωB97X-D3(BJ) relaxations of a cation, with its vibrations, and its single points in four functionals and with spin–orbit coupling, in PySCF, 3 runs (24 to 27 atoms): 2,156 to 3,429 s each on 16 vCPUs (AMD EPYC, Intel Xeon).", "ωB97X-D3(BJ) relaxations of an anion, with its vibrations, and its single points in four functionals and with spin–orbit coupling, in PySCF, 2 runs (24 to 27 atoms): 3,522 to 6,503 s each on 16 vCPUs (AMD EPYC, Intel Xeon).", "ωB97X-D3(BJ) relaxations of a neutral species, with its vibrations, and its single points in four functionals and with spin–orbit coupling, and its ions at that structure, its Hartree–Fock orbitals and its dipole in small fields, in PySCF (17 atoms): 1,723 s on 8 vCPUs (AMD EPYC).", "ωB97X-D3(BJ) relaxations of a cation, with its vibrations, and its single points in four functionals and with spin–orbit coupling, in PySCF (17 atoms): 2,386 s on 8 vCPUs (AMD EPYC).", "ωB97X-D3(BJ) relaxations of an anion, with its vibrations, and its single points in four functionals and with spin–orbit coupling, in PySCF (17 atoms): 3,473 s on 8 vCPUs (AMD EPYC).", "ωB97X-D3(BJ) relaxations of a neutral species, with its vibrations, and its single points in four functionals and with spin–orbit coupling, and its ions at that structure, its Hartree–Fock orbitals and its dipole in small fields, in PySCF, 2 runs (3 to 10 atoms): 36 to 519 s each on 4 vCPUs (AMD EPYC).", "ωB97X-D3(BJ) relaxations of a cation, with its vibrations, and its single points in four functionals and with spin–orbit coupling, in PySCF, 2 runs (3 to 10 atoms): 22 to 537 s each on 4 vCPUs (AMD EPYC).", "ωB97X-D3(BJ) relaxations of an anion, with its vibrations, and its single points in four functionals and with spin–orbit coupling, in PySCF, 2 runs (3 to 10 atoms): 26 to 441 s each on 4 vCPUs (AMD EPYC).", "a repeat of two charges' ωB97M-V single points, for the orbital between them, in PySCF (27 atoms): 791 s on 16 vCPUs (AMD EPYC)."]}